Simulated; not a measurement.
{"formula": "PrPt2", "space_group": "Fd-3m", "property": "optical response and colour of a metal", "method": {"name": "r²SCAN", "program": "our DFT code", "known_error": "In our tests on 21 metals, its reflectance near 633 nm missed the measured one by 4 percentage points in the median, but by 19 to 28 in copper, TiN and AuAl₂, and in an earlier test by 38 in VN."}, "notes": ["The spectrum is that of independent particles, without local fields or spin–orbit coupling. The free electrons' damping isn't calculated, but taken as 0.1 eV. The transitions between bands are smeared by 0.1 eV, and their lifetimes, which would smooth peaks and dips, are left out.", "A reflectance is a flat surface's at normal incidence, and the colour is that of its mirror reflection in daylight. They and ε are means over polarisations. The film is free-standing and has that mean ε, and the sunlight is AM1.5G. The sphere is far smaller than the wavelength, and a value for a range is a mean over photon energy.", "The 4f electrons of Pr are held in the core, so every transition from or to them is missing.", "The lowest plasmon is taken as the first energy at which ε₁ rises through zero with an ε₂ under 2, or under 5 if that zero is sharp. The strongest peak of energy loss can lie far higher. Over 8 eV ε₁ often grazes zero, so the plasmon can be many eV wide, and another zero could have counted. Its energy hasn't been tested against measurement.", "The remaining notes are on the crystal's structure and ground state.", "Pr is calculated as trivalent, with its 4f electrons held in the core, so their moment and levels are left out. Its PAW file is pslibrary's, regenerated with an added f projector that was set by agreement with VASP.", "The ground state's values with spin–orbit coupling are our DFT code's without it, plus the changes that VASP finds in r²SCAN, since our DFT code can't add it with our PAW files that hold 4f electrons in the core."], "values": {"unscreened_plasma_energy_of_free_electrons_eV": 3.34, "lowest_plasmon_eV": 12.68, "interband_onset_eV": null, "reflectance_percent": {"450 nm": 57, "550 nm": 62, "633 nm": 61, "650 nm": 61}, "permittivity_at_633_nm": {"ε1": -0.55, "ε2": 31}, "interband_ε2": {"0.5 eV": 56, "0.75 eV": 60, "1 eV": 56, "1.25 eV": 28, "1.5 eV": 30, "2 eV": 30, "3 eV": 15, "5 eV": 8.5}, "plasmonic_quality_−ε1/ε2_at_633_nm": 0.02, "colour_CIELAB": {"L*": 82, "a*": -1, "b*": 3, "C*": 4}, "sunlight_absorbed_by_an_opaque_piece_percent": 39, "daylight_through_a_10_nm_film_percent": 16, "absorption_of_a_small_sphere_in_water_um2_per_um3": {"400 to 700 nm": 13, "700 to 1350 nm": 4.1}, "mean_interband_ε2_from_800_to_2500_nm": 46}, "structure": {"origin_choice": 2, "cell": {"a": 7.79}, "sites": [["Pr", "8a", 0.125, 0.125, 0.125], ["Pt", "16d", 0.5, 0.5, 0.5]], "relaxed_in": "r²SCAN", "starting_structure": "a measured one from the Crystallography Open Database"}, "ground_state": {"method": "r²SCAN", "program": "our DFT code", "energy_above_hull_meV_per_atom": 0, "magnetic_order_without_4f_moments": "none"}, "notes_on_the_results": {"notes": ["The mean ε₁ first rises through zero at 0.42 eV, but with an ε₂ of 68 that is too damped to count as a plasmon. The lowest zero that is sharp, or has little loss, is the plasmon at 12.68 eV.", "The mean ε₂ of the transitions between bands is already over 1 at 0.3 eV, the lowest energy that is looked at, so no onset is given. A clear window, in which it stays under 1 just above the plasmon, is looked for only where the plasmon lies under 5 eV.", "The absorption of a small sphere of it in water has no strong, clear peak between 0.5 and 5 eV, but rises to 58 μm² per μm³ by 5 eV. The sphere's plasmon needs ε₁ near −3.5 and a small ε₂."]}, "run_times": {"this_property": ["Our DFT code, r²SCAN single point with independent-particle optics (6 atoms, 8×8×8 k-mesh, 65 empty bands): 2.2 min on 4 vCPUs (AMD EPYC)."]}}